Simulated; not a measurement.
{"formula": "La2Mg6Sn3", "space_group": "P-62m", "property": "Mössbauer parameters", "of": {"nucleus": "119Sn"}, "method": {"name": "r²SCAN", "program": "dft", "known_error": "In our tests its isomer shifts missed 27 measured ones by 0.12 mm/s on average, and its splittings were typically a quarter off, and too large for tin(II)."}, "notes": ["The parameters are for atoms at rest. Velocities are for the γ ray of 23.87 keV. The splitting has the sign of eQVzz, for the excited level's tabulated quadrupole moment Q of −132 mb (Stone, IAEA, INDC(NDS)-0833, 2021).", "The isomer shift is against CaSnO₃ or SnO₂, from the density at the nucleus by a straight line that is fitted to the measured shifts of 27 sites. How well it ranks similar crystals hasn't been tested.", "Spin–orbit coupling is left out, which can move the gradients at and beside Sn. In our tests it moved some heavy elements' by next to nothing, and Bi's in Bi₂Se₃ by over half.", "Where the asymmetry is near 1, the signs and Vzz's axis say little."], "values": {"sites": {"Sn": {"isomer_shift_mm_per_s": 1.81, "quadrupole_splitting_mm_per_s": -0.31, "Vzz_1e21_V_per_m2": 3.39, "asymmetry": 0.83, "Vzz_axis": "at right angles to c (towards a neighbouring Mg)"}}}, "structure": {"cell": {"a": 8.585, "c": 4.563}, "sites": [["La", "2c", "1/3", "2/3", 0], ["Mg", "3f", 0.1982, 0, 0], ["Mg", "3g", 0.7191, 0, 0.5], ["Sn", "3g", 0.3924, 0, 0.5]], "relaxed_in": "r²SCAN", "starting_structure": "a calculated one from the Open Quantum Materials Database"}, "ground_state": {"method": "r²SCAN", "program": "dft", "energy_above_hull_meV_per_atom": 25, "magnetic_order": "none"}, "notes_on_the_results": {"notes": ["By Löwdin's projections, Sn's valence shell holds 1.58 s and 3.95 p electrons, of which the p orbital along the axis of Vzz holds 1.38 electrons, and the two across it 1.28 each on average. These counts move charge from anions to cations, so they compare only between sites with like neighbours, and to about 0.03 electron. In our tests an imbalance of under 0.2 electron followed the gradient poorly. In a few test crystals an s electron was worth about +3.6 mm/s of shift, and a p electron −0.4."]}, "run_times": {"this_property": ["r²SCAN single point with electric field gradients (11 atoms, 896 k-points): 19 s on 16 vCPUs (AMD EPYC).", "r²SCAN single point with electric field gradients (11 atoms, 396 k-points): 38 s on 4 vCPUs (AMD EPYC).", "r²SCAN single point (11 atoms, 396 k-points): 45 s on 4 vCPUs (AMD EPYC).", "Together these used 11 vCPU-minutes."]}}